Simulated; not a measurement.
{"formula": "LiAlO2", "space_group": "P4_12_12", "property": "electric field gradients and quadrupole couplings", "method": {"name": "r²SCAN", "program": "dft", "known_error": "In our tests on 74 crystals, 83 quadrupole couplings of various elements lay typically 10% from the measured ones, and within 25% four times in five, though small ones can be far off."}, "notes": ["The gradients are for atoms at rest. Vzz is the tensor's principal value of largest size. A coupling is the size of eQVzz/h, for the isotope's tabulated quadrupole moment Q (Stone, IAEA, INDC(NDS)-0833, 2021).", "The remaining notes are on the crystal's structure and ground state.", "A real form can lie above another if it is made at high pressure or temperature. DFT can also misrank two forms, as r²SCAN puts rutile above anatase, and hcp Co above bcc.", "The gap in r²SCAN is typically 20 to 30% too narrow, by our tests."], "structure": {"cell": {"a": 5.161, "c": 6.244}, "sites": [["Li", "4a", 0.1864, 0.1864, 0], ["Al", "4a", 0.8245, 0.8245, 0], ["O", "8b", 0.1646, 0.792, 0.9786]], "relaxed_in": "r²SCAN", "starting_structure": "a measured one from the Crystallography Open Database"}, "values": {"sites": {"Li": {"Vzz_1e21_V_per_m2": -0.136, "asymmetry": 0.56, "isotope": "7Li", "quadrupole_coupling_size_MHz": 0.132, "highest_NQR_line_MHz": 0.069}, "Al": {"Vzz_1e21_V_per_m2": 0.87, "asymmetry": 0.69, "Vzz_axis": "at 83° to its shortest bond (to O)", "isotope": "27Al", "quadrupole_coupling_size_MHz": 3.07, "highest_NQR_line_MHz": 0.856}, "O": {"Vzz_1e21_V_per_m2": 2.71, "asymmetry": 0.68, "isotope": "17O", "quadrupole_coupling_size_MHz": 1.68, "highest_NQR_line_MHz": 0.468}}}, "measured": ["The measured quadrupole coupling of its Al atoms is 3.33 MHz, for ²⁷Al, by nuclear magnetic resonance, on a single crystal (quoted by Bräuniger, Molecules, 2024).", "The measured quadrupole coupling of its Li atoms is 0.115 MHz, for ⁷Li, by nuclear magnetic resonance, on a single crystal (quoted by Bräuniger, Molecules, 2024).", "The measured asymmetry of the field gradient of its Al atoms is 0.656, by nuclear magnetic resonance, on a single crystal (quoted by Bräuniger, Molecules, 2024).", "The measured asymmetry of the field gradient of its Li atoms is 0.69, by nuclear magnetic resonance, on a single crystal (quoted by Bräuniger, Molecules, 2024)."], "ground_state": {"method": "r²SCAN", "program": "dft", "energy_above_hull_meV_per_atom": 11, "magnetic_order": "none"}, "notes_on_the_results": {"notes": ["By Löwdin's projections, Al's p orbital along the axis of Vzz holds 0.40 electrons, and the two across it 0.42 each on average. These counts move charge from anions to cations, so they compare only between sites with like neighbours, and to about 0.03 electron. In our tests an imbalance of under 0.2 electron followed the gradient poorly.", "The remaining notes are on the crystal's structure and ground state.", "The crystal lies 11 meV per atom above another structure of this formula, a measured one (COD 9009880) in space group R-3m."]}, "run_times": {"this_property": ["r²SCAN single point with electric field gradients (16 atoms, 216 k-points): 8 s on 4 vCPUs (AMD EPYC).", "r²SCAN single point (16 atoms, 216 k-points): 11 s on 4 vCPUs (AMD EPYC).", "Together these used 76 vCPU-seconds."]}}